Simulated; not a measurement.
{"formula": "NbO(PO4)", "space_group": "P4/n", "property": "infrared spectrum", "method": {"name": "r²SCAN, from the harmonic vibrations at Γ and the Born charges", "program": "dft", "known_error": "In our tests of r²SCAN on 200 measured infrared and Raman lines of 41 crystals, half of the frequencies were within 1.6% and nine in ten within 7%, soft ones worst, but no intensity was compared with a measurement."}, "notes": ["By symmetry, the optical modes are 5Ag + 4Bg + 6Eg, seen in Raman spectra alone; 5Au + 5Eu, seen in infrared spectra alone; and 3Bu, seen in neither.", "Only a few kinds of bond are examined in naming a mode's motion, so it may also stretch others.", "The lines are at their harmonic, transverse frequencies. Stability away from Γ wasn't calculated. Intensities are areas, averaged over directions and for a mole of the formula as it's written. A relative one has the largest as 100, and is null where symmetry forbids the line. Brackets give the direction of the field that is absorbed. Only the main shares of the kinetic energy are given.", "The remaining notes are on the crystal's structure and ground state.", "In a wide-gap oxide of Ti, V, Nb, Ta, Mo or W, the gap in r²SCAN is typically 0 to 15% below the measured edge of absorption, by our tests."], "structure": {"origin_choice": 2, "cell": {"a": 6.419, "c": 4.103}, "sites": [["Nb", "2c", 0.25, 0.25, 0.2813], ["P", "2a", 0.25, 0.75, 0], ["O", "2c", 0.25, 0.25, 0.7098], ["O", "8g", 0.0561, 0.7302, 0.786]], "relaxed_in": "r²SCAN", "starting_structure": "a measured one from the Crystallography Open Database"}, "values": {"infrared_active_lines": 10, "strongest_line_cm-1": 1009, "its_intensity_km_per_mol": 5413, "total_intensity_km_per_mol": 10534, "highest_polar_longitudinal_frequency_cm-1": 1227, "lines": [{"frequency_cm-1": 69, "symmetry": "Ag", "relative_intensity": null, "raman_active": true, "kinetic_energy": "O 98%", "motion": "turns PO₄ groups"}, {"frequency_cm-1": 109, "symmetry": "Eg", "relative_intensity": null, "raman_active": true, "kinetic_energy": "Nb 61%, O 31%"}, {"frequency_cm-1": 158, "symmetry": "Bg", "relative_intensity": null, "raman_active": true, "kinetic_energy": "O 70%, P 30%", "motion": "shifts PO₄ groups"}, {"frequency_cm-1": 174, "symmetry": "Ag", "relative_intensity": null, "raman_active": true, "kinetic_energy": "Nb 85%, O 15%"}, {"frequency_cm-1": 201, "symmetry": "Eg", "relative_intensity": null, "raman_active": true, "kinetic_energy": "O 88%", "motion": "turns PO₄ groups"}, {"frequency_cm-1": 227, "symmetry": "Eu (⊥ c)", "relative_intensity": 3, "raman_active": false, "kinetic_energy": "O 86%"}, {"frequency_cm-1": 253, "symmetry": "Au (∥ c)", "relative_intensity": 2, "raman_active": false, "kinetic_energy": "O 43%, Nb 42%"}, {"frequency_cm-1": 281, "symmetry": "Bu", "relative_intensity": null, "raman_active": false, "kinetic_energy": "O 100%", "motion": "turns PO₄ groups"}, {"frequency_cm-1": 283, "symmetry": "Eg", "relative_intensity": null, "raman_active": true, "kinetic_energy": "O 83%"}, {"frequency_cm-1": 283, "symmetry": "Eu (⊥ c)", "relative_intensity": 13, "raman_active": false, "kinetic_energy": "O 84%, Nb 15%"}, {"frequency_cm-1": 341, "symmetry": "Eu (⊥ c)", "relative_intensity": 30, "raman_active": false, "kinetic_energy": "O 81%, Nb 18%"}, {"frequency_cm-1": 371, "symmetry": "Au (∥ c)", "relative_intensity": 0, "raman_active": false, "kinetic_energy": "O 100%", "motion": "bends PO₄ groups"}, {"frequency_cm-1": 371, "symmetry": "Eg", "relative_intensity": null, "raman_active": true, "kinetic_energy": "O 82%, Nb 15%"}, {"frequency_cm-1": 445, "symmetry": "Bu", "relative_intensity": null, "raman_active": false, "kinetic_energy": "O 100%", "motion": "bends PO₄ groups"}, {"frequency_cm-1": 453, "symmetry": "Bg", "relative_intensity": null, "raman_active": true, "kinetic_energy": "O 99%", "motion": "bends PO₄ groups"}, {"frequency_cm-1": 463, "symmetry": "Ag", "relative_intensity": null, "raman_active": true, "kinetic_energy": "O 99%", "motion": "bends PO₄ groups"}, {"frequency_cm-1": 580, "symmetry": "Eu (⊥ c)", "relative_intensity": 1, "raman_active": false, "kinetic_energy": "O 49%, P 40%", "motion": "bends PO₄ groups"}, {"frequency_cm-1": 600, "symmetry": "Eg", "relative_intensity": null, "raman_active": true, "kinetic_energy": "O 56%, P 31%", "motion": "bends PO₄ groups"}, {"frequency_cm-1": 603, "symmetry": "Bg", "relative_intensity": null, "raman_active": true, "kinetic_energy": "O 63%, P 37%", "motion": "bends PO₄ groups"}, {"frequency_cm-1": 616, "symmetry": "Au (∥ c)", "relative_intensity": 6, "raman_active": false, "kinetic_energy": "O 57%, P 43%", "motion": "bends PO₄ groups"}, {"frequency_cm-1": 766, "symmetry": "Au (∥ c)", "relative_intensity": 30, "raman_active": false, "kinetic_energy": "O 88%", "motion": "stretches Nb–O"}, {"frequency_cm-1": 766, "symmetry": "Ag", "relative_intensity": null, "raman_active": true, "kinetic_energy": "O 88%", "motion": "stretches Nb–O"}, {"frequency_cm-1": 985, "symmetry": "Bg", "relative_intensity": null, "raman_active": true, "kinetic_energy": "O 68%, P 32%", "motion": "stretches P–O antisymmetrically"}, {"frequency_cm-1": 1009, "symmetry": "Eu (⊥ c)", "relative_intensity": 100, "raman_active": false, "kinetic_energy": "O 61%, P 38%", "motion": "stretches P–O antisymmetrically"}, {"frequency_cm-1": 1013, "symmetry": "Eg", "relative_intensity": null, "raman_active": true, "kinetic_energy": "O 59%, P 41%", "motion": "stretches P–O antisymmetrically"}, {"frequency_cm-1": 1080, "symmetry": "Bu", "relative_intensity": null, "raman_active": false, "kinetic_energy": "O 100%", "motion": "stretches P–O symmetrically"}, {"frequency_cm-1": 1105, "symmetry": "Ag", "relative_intensity": null, "raman_active": true, "kinetic_energy": "O 100%", "motion": "stretches P–O symmetrically"}, {"frequency_cm-1": 1171, "symmetry": "Au (∥ c)", "relative_intensity": 10, "raman_active": false, "kinetic_energy": "O 73%, P 27%", "motion": "stretches P–O antisymmetrically"}]}, "ground_state": {"method": "r²SCAN", "program": "dft", "energy_above_hull_meV_per_atom": 0, "magnetic_order": "none"}, "notes_on_the_results": {"notes": ["The Born charges, as means over directions and each element's atoms, are 6.26 for Nb, 4.93 for P and −2.24 for O. A line's dipole needn't follow from the mean Born charges, since their principal values run from 3.64 to 5.58 for P and from −4.50 to −0.88 for O."]}, "run_times": {"this_property": ["r²SCAN DFPT Γ-point phonons, permittivity and Born charges with their ground state (14 atoms, 54 k-points, further k-points of its own for the field's response): 68 s on 4 vCPUs (Intel Xeon 6975P-C)."]}}